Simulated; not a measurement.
{"formula": "Bi3ScO7", "space_group": "C222_1", "property": "electric field gradients and quadrupole couplings", "method": {"name": "r²SCAN", "program": "dft", "known_error": "In our tests on 74 crystals, 83 quadrupole couplings of various elements lay typically 10% from the measured ones, and within 25% four times in five, though small ones can be far off."}, "notes": ["The gradients are for atoms at rest. Vzz is the tensor's principal value of largest size. A coupling is the size of eQVzz/h, for the isotope's tabulated quadrupole moment Q (Stone, IAEA, INDC(NDS)-0833, 2021, and for Bi arXiv:2503.19488). A site's number counts its element's sites in the structure's order. The gradients are calculated with harder PAW data than usual, which can change the gradients at elements other than Bi by about a tenth.", "Spin–orbit coupling is left out, which can move the gradients at and beside Bi. In our tests it moved some heavy elements' by next to nothing, and Bi's in Bi₂Se₃ by over half.", "At Sc, O1, O2, O3, O4 and O5, a coarser mesh of k-points may change the gradient by up to a quarter, or by 0.04 × 10²¹ V/m² where it is small."], "caution": "Some of these results are doubtful; see the notes after them.", "structure": {"cell": {"a": 7.759, "b": 10.566, "c": 7.603}, "sites": [["Bi", "4a", 0.0443, 0, 0], ["Bi", "8c", 0.231, 0.2663, 0.7655], ["Sc", "4a", 0.5089, 0, 0], ["O", "4b", 0, 0.148, 0.25], ["O", "4b", 0, 0.5857, 0.25], ["O", "4b", 0, 0.8496, 0.25], ["O", "8c", 0.1937, 0.3584, 0.0417], ["O", "8c", 0.2146, 0.386, 0.445]], "relaxed_in": "r²SCAN", "starting_structure": "a calculated one from the Alexandria database"}, "values": {"sites": {"Bi1": {"Vzz_1e21_V_per_m2": -26.2, "asymmetry": 0.64, "Vzz_axis": "along a", "isotope": "209Bi", "quadrupole_coupling_size_MHz": 267, "highest_NQR_line_MHz": 43.0}, "Bi2": {"Vzz_1e21_V_per_m2": -18.6, "asymmetry": 0.45, "Vzz_axis": "at 45° to its shortest bond (to O)", "isotope": "209Bi", "quadrupole_coupling_size_MHz": 190, "highest_NQR_line_MHz": 31.1}, "Sc": {"Vzz_1e21_V_per_m2": 3.09, "asymmetry": 0.81, "isotope": "45Sc", "quadrupole_coupling_size_MHz": 16.4, "highest_NQR_line_MHz": 3.27}, "O1": {"Vzz_1e21_V_per_m2": 11.8, "asymmetry": 0.04, "isotope": "17O", "quadrupole_coupling_size_MHz": 7.33, "highest_NQR_line_MHz": 2.2}, "O2": {"Vzz_1e21_V_per_m2": -5.72, "asymmetry": 0.96, "isotope": "17O", "quadrupole_coupling_size_MHz": 3.54, "highest_NQR_line_MHz": 0.942}, "O3": {"Vzz_1e21_V_per_m2": -5.27, "asymmetry": 0.51, "isotope": "17O", "quadrupole_coupling_size_MHz": 3.26, "highest_NQR_line_MHz": 0.935}, "O4": {"Vzz_1e21_V_per_m2": 7.43, "asymmetry": 0.55, "isotope": "17O", "quadrupole_coupling_size_MHz": 4.6, "highest_NQR_line_MHz": 1.31}, "O5": {"Vzz_1e21_V_per_m2": 6.3, "asymmetry": 0.55, "isotope": "17O", "quadrupole_coupling_size_MHz": 3.9, "highest_NQR_line_MHz": 1.11}}}, "ground_state": {"method": "r²SCAN", "program": "dft", "energy_above_hull_meV_per_atom": 91, "magnetic_order": "none"}, "notes_on_the_results": {"notes": ["By Löwdin's projections, Bi1's p orbital along the axis of Vzz holds 0.55 electrons, and the two across it 0.52 each on average; Bi2's p orbital along the axis of Vzz holds 0.58 electrons, and the two across it 0.54 each on average. These counts move charge from anions to cations, so they compare only between sites with like neighbours, and to about 0.03 electron. In our tests an imbalance of under 0.2 electron followed the gradient poorly.", "Where the asymmetry is near 1, Vzz's sign and axis say little.", "The remaining notes are on the crystal's structure and ground state.", "The ground state's bands, in r²SCAN, touch or overlap only slightly, and that functional can close a real gap."]}, "run_times": {"this_property": ["r²SCAN single point with electric field gradients, 2 runs (22 atoms, 800 eV cutoff): 54 s (300 k-points) and 78 s (576 k-points) on 16 vCPUs (AMD EPYC).", "r²SCAN single point (22 atoms, 300 k-points): 26 s on 16 vCPUs (AMD EPYC).", "Together these used 42 vCPU-minutes."]}}